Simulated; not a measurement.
{"formula": "Cs2SrCaBi2", "space_group": "P-4m2", "property": "Bader charges", "method": {"name": "r²SCAN+rVV10, with Bader's analysis of the density", "program": "our DFT code", "known_error": "In our tests on over 100 crystals, our DFT code's and VASP's mean charges of an element differed by 0.01 e in the median, and by about 0.3 e at most, in perchlorates, where our DFT code's match a calculation with all the electrons."}, "notes": ["A Bader charge is not an oxidation state: in a salt it's usually smaller, and in an alloy it also counts how the atoms share the space.", "Our own script averages the atoms' charges, and gives any maximum of the density on a bond between two like atoms of a non-metal or metalloid to those atoms.", "The values leave out spin–orbit coupling.", "The remaining notes are on the crystal's structure and ground state.", "Without spin–orbit coupling, the gap in r²SCAN+rVV10 of a compound of Pb, Bi or Po can be far wider than the real one, as it is in PbTe and Bi₂Te₃.", "With spin–orbit coupling a gap in r²SCAN+rVV10 is usually too narrow, so it needn't be nearer the real one than the gap without."], "values": {"mean_charges_e": {"Cs": 0.68, "Sr": 1.32, "Ca": 1.36, "Bi": -2.02}, "mean_basin_volumes_Å3": {"Cs": 46.2, "Sr": 23.1, "Ca": 18.3, "Bi": 71.8}}, "structure": {"cell": {"a": 5.61, "c": 8.922}, "sites": [["Cs", "2g", 0, 0.5, 0.3667], ["Sr", "1a", 0, 0, 0], ["Ca", "1b", 0.5, 0.5, 0], ["Bi", "2g", 0, 0.5, 0.8041]], "relaxed_in": "r²SCAN+rVV10", "starting_structure": "a calculated one from the Open Quantum Materials Database"}, "ground_state": {"method": "r²SCAN+rVV10", "program": "our DFT code", "energy_above_hull_meV_per_atom": 8, "magnetic_order": "none"}, "run_times": {"this_property": ["Our DFT code, r²SCAN+rVV10 single point with Bader charges (6 atoms, 150 k-points): 12 s on 4 vCPUs (AMD EPYC)."]}}